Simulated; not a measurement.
{"formula": "Cs2La2PaSe6", "space_group": "C2/m", "property": "electric field gradients and quadrupole couplings", "method": {"name": "r²SCAN+rVV10", "program": "dft", "known_error": "In our tests on 74 crystals, none a known magnet or with a U, 83 quadrupole couplings lay typically 10% from the measured ones, but small ones can be far off, and in four salts with nearly degenerate d orbitals Fe's Mössbauer splittings were mostly 1.6 to 3 times too large."}, "notes": ["The gradients are for atoms at rest. Vzz is the tensor's principal value of largest size. A coupling is the size of eQVzz/h, for the isotope's tabulated quadrupole moment Q (Stone, IAEA, INDC(NDS)-0833, 2021). A site's number counts its element's sites in the structure's order.", "Spin–orbit coupling is left out, which can move the gradients at and beside Pa. In our tests it moved some heavy elements' by next to nothing, and Bi's in Bi₂Se₃ by over half.", "The gradients are those of the magnetic state, whose order, uneven filling of the orbitals or slight distortion can give a site a gradient or an asymmetry that the structure's symmetry forbids. Where it makes a site's atoms differ, the largest is given. An NQR line leaves out the hyperfine field of that order, which would split it.", "The remaining notes are on the crystal's structure and ground state.", "Few compounds of Pa have been made, so a missing competing phase is likelier than usual.", "A partly filled 5f shell has several states in r²SCAN, and a calculation can end in one that is up to 0.1 eV per atom above the lowest, with another gap and another ranking of the magnetic orders.", "r²SCAN puts the filled 5f levels of protactinium too high and the empty ones too low, so the real gap may be much wider than r²SCAN's.", "With spin–orbit coupling a gap in r²SCAN+rVV10 is usually too narrow, so it needn't be nearer the real one than the gap without.", "r²SCAN+rVV10 can choose the wrong magnetic order, or give one to a crystal that really has none."], "caution": "Some of these results are doubtful; see the notes after them.", "values": {"sites": {"Cs": {"Vzz_1e21_V_per_m2": -9.42, "asymmetry": 0.14, "isotope": "133Cs", "quadrupole_coupling_size_MHz": 0.781, "highest_NQR_line_MHz": 0.167}, "La": {"Vzz_1e21_V_per_m2": 5.65, "asymmetry": 0.05, "Vzz_axis": "at 60° to its shortest bond (to Se)", "isotope": "139La", "quadrupole_coupling_size_MHz": 28.2, "highest_NQR_line_MHz": 6.03}, "Pa": {"Vzz_1e21_V_per_m2": null}, "Se1": {"Vzz_1e21_V_per_m2": -1.18, "asymmetry": 0.64}, "Se2": {"Vzz_1e21_V_per_m2": 0.69, "asymmetry": 0.88}}}, "structure": {"cell": {"a": 7.567, "b": 13.028, "c": 8.811, "beta": 106.94}, "sites": [["Cs", "4g", 0, 0.1705, 0], ["La", "4h", 0, 0.3339, 0.5], ["Pa", "2c", 0, 0, 0.5], ["Se", "4i", 0.2537, 0, 0.3126], ["Se", "8j", 0.2231, 0.1601, 0.6873]], "relaxed_in": "r²SCAN+rVV10", "starting_structure": "a calculated one from the Alexandria database"}, "ground_state": {"method": "r²SCAN+rVV10", "program": "dft", "energy_above_hull_meV_per_atom": 23, "magnetic_order": "ferromagnetic", "kind_of_order_is_decided_in_this_method": false}, "notes_on_the_results": {"notes": ["In 10²¹ V/m², Vzz comes out as +8.4 (asymmetry 0.26) at Pa. That isn't given as a value, since the f shell may be partly filled, and this calculation can't be relied on for which of its orbitals are filled.", "Where the asymmetry is near 1, Vzz's sign and axis say little.", "The remaining notes are on the crystal's structure and ground state.", "The ground state's moments on protactinium are the spins alone, without the orbital moments that spin–orbit coupling brings. The real moments on protactinium, and their order, may be quite different, or they may vanish.", "The magnetic order is undecided, since the lowest states are too close to rank with confidence. The spins lie 7.5 Å or more apart and hardly couple, so they would be paramagnetic at all but the lowest temperatures."]}, "run_times": {"this_property": ["r²SCAN+rVV10 single point with electric field gradients (11 atoms, 100 k-points, spin-polarised): 41 s on 16 vCPUs (AMD EPYC)."]}}